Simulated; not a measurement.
{"formula": "RbNaSrCl4", "space_group": "P2_1/m", "property": "band gap", "method": {"name": "HSE06, without phonons or spin–orbit coupling, but for the values that name the coupling", "program": "dft"}, "values": {"band_gap_eV": 6.04, "gap_type": "direct", "valence_top_at": "Γ", "conduction_bottom_at": "Γ", "least_direct_gap_eV": 6.04, "band_gap_with_spin_orbit_eV": 6.04}, "structure": {"cell": {"a": 7.333, "b": 6.976, "c": 8.512, "beta": 101.67}, "sites": [["Rb", "2e", 0.1462, 0.25, 0.0742], ["Na", "2e", 0.38, 0.25, 0.7095], ["Sr", "2e", 0.8169, 0.25, 0.5428], ["Cl", "2e", 0.4211, 0.25, 0.412], ["Cl", "2e", 0.7238, 0.25, 0.8588], ["Cl", "4f", 0.1112, -0.0015, 0.7142]], "relaxed_in": "r²SCAN+rVV10", "starting_structure": "a calculated one from the Alexandria database"}, "ground_state": {"method": "r²SCAN+rVV10", "program": "dft", "energy_above_hull_meV_per_atom": 100, "band_gap_eV": 5.29, "magnetic_order": "none"}, "notes_on_the_results": {"notes": ["Spin–orbit coupling doesn't change the gap in r²SCAN on this structure, and so is taken not to change HSE06's."], "on_the_method": {"known_error": "In our tests on 19 halides to which it gave over 6 eV, HSE06 was 2 eV narrower than the measured gap on average."}}, "run_times": {"this_property": ["HSE06 single point with band energies (14 atoms, 18 k-points, bands at 6 k-points): 26 s on 16 vCPUs (Intel Xeon).", "r²SCAN single point, 2 runs (14 atoms): 10 s (24 k-points) and 27 s (90 k-points) on 4 vCPUs (Intel Xeon).", "r²SCAN single point with band energies (14 atoms, 24 k-points, bands at 73 k-points): 7 s on 16 vCPUs (AMD EPYC).", "r²SCAN single point with band energies (14 atoms, 24 k-points, bands at 5 k-points): 13 s on 4 vCPUs (Intel Xeon).", "r²SCAN+SOC single point with band energies (14 atoms, 24 k-points, with a search for the band edges over many further k-points): 12 s on 16 vCPUs (Intel Xeon).", "Together these used 15 vCPU-minutes.", "Of these, the runs added for a study of the band edges with spin–orbit coupling (methods run: r²SCAN, r²SCAN+SOC) used 8.4 vCPU-minutes.", "A calculation may also rest on runs that weren't added for it."]}}